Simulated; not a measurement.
{"material": "amorphous SiO₂/largely crystalline HfO₂ with an oxide layer of Li, at 3.6×10¹⁴ cations/cm²", "family": "thinner and thicker dipole layers between amorphous silica and largely crystalline hafnia", "design": {"dopant": "Li", "codopant": null, "share": 50, "cations": 4}, "added_cations_1e14_per_cm2": {"Li": 3.63}, "method": "Learned potentials made this structure. NEP89 quenched the two films, and PET-MAD relaxed them, and then, with every mass set to 25 u, melted the middle of the stack at 5000 K, held it at 3200 K for 4.5 ps, cooled it to 1400 K in 9 ps and then to 100 K, and relaxed it. r²SCAN at 500 eV (PAW, Γ point, dipole correction) then relaxed it for up to 12 steps, towards 0.12 eV/Å. Atoms tagged 0 stayed where the potentials put them, and those tagged 2 moved as one body. The undoped stacks' and crystalline oxides' values were calculated beforehand in the DFT code, with the same PAW files. A threshold shift is the vacuum step of a blank, which is the same stack with a layer of HfO₂, less this stack's. The blank's layer has as many cations as this one. What HSE06 adds to the blank is taken from a blank with eight. No cell was tested for whether bonds still join the silica to the hafnia.", "check_against_measurements": "At this dose the method failed its check. With La, Al and Y, mean shifts from the blank were 0.165 V off, where predicting no shift gives 0.166, though the three came out in the measured order. From the stack with no layer, which wasn't the check's zero, they were 0.05 V off. The measured values were interpolated or scaled from other doses, and the other elements and quantities are unchecked at this one. No measured shift was compared for Li.", "limits": "There is no silicon channel, gate metal or fixed charge, and the layer was put at the interface by hand. The potentials have no explicit long-range electrostatics. PET-MAD's energies favour large dipoles more than r²SCAN's do, so it probably exaggerates differences between layers. The slab's free faces can set its gap. The melt's height is fixed by an assumed volume for each oxide, which the added thickness mostly repeats.", "note": "This is one small glass. Its step scatters from glass to glass by 0.6 to 1.2 V, depending on the layer, so only the mean of many is a prediction. A state's shares are as the DFT code divides it among the atoms, and another division would give other shares.", "zero_of_the_shifts": "The blank only adds HfO₂ to HfO₂, which should shift nothing, yet its vacuum step lies 0.21 ± 0.05 V from that of the stack with no layer, for an unknown cause. So the zero of these shifts is unsure by about that much, and those from the blank were mostly more negative than the measured ones.", "threshold_shift_of_all_cells_V": {"mean": -0.721, "standard_error": 0.085, "cells": 127, "mean_from_the_stack_with_no_layer": -0.509}, "r2SCAN": {"vacuum_step_hafnia_less_silica_eV": -0.423, "slab_gap_eV": 4.568, "highest_filled_state_shares": {"O": 0.95, "Si": 0.0, "Hf": 0.04, "Li": 0.0}, "lowest_empty_state_shares": {"O": 0.61, "Si": 0.18, "Hf": 0.12, "Li": 0.09}, "threshold_shift_V": -0.965, "largest_force_left_eV_per_angstrom": 0.52, "dopants": {"Li": {"effective_coordination_number": 2.34, "oxygen_bond_angstrom": 1.88, "share_of_its_oxygens_on_Si": 0.7, "share_of_its_oxygens_on_Hf": 0.5}}, "Si_O_Si_bridges": 44, "oxygens_on_one_Si": 8, "O_O_bonds": 0}, "structure_from_the_learned_potentials": {"cell_angstrom": [10.5, 10.5, 27.0], "elements": "O O Si O Si O O O O O Si Si O O O O O O O Si O O Si O O O O O Si O O O O Si O Si O Si O O Si O O O Si O O O Si O Si Si Si Si Si O O O O O O O O O Si Si Si Si O Si O Si O O O Hf O O O O O O O Hf Hf O O O O O Hf Hf O O O O O O Hf Hf O O Hf O Hf O O Hf Hf O Hf Hf O O Hf O Hf O O Hf O O O O O O Hf O Hf O O Hf O O O Hf O Hf Hf O O Hf Hf O Li Li O O Li Li", "tags": "111011001000011111000100110010101011101010011011010000000011000001111111212212121112222111212211112111111221122112221222212122221122111211222112111111", "positions_angstrom": [[2.889, 1.166, 13.223], [10.289, 4.323, 9.682], [1.305, 0.691, 9.404], [2.556, 7.418, 8.79], [1.962, 0.089, 14.095], [7.848, 1.722, 13.832], [2.048, 0.667, 7.963], [3.734, 3.728, 6.029], [1.374, 9.643, 9.901], [0.396, 8.59, 7.745], [4.088, 7.032, 8.44], [5.14, 9.681, 6.91], [4.251, 5.845, 7.352], [1.593, 9.268, 13.328], [4.561, 0.465, 11.399], [7.15, 3.808, 12.483], [0.368, 7.356, 10.14], [1.161, 4.708, 11.911], [7.866, 5.01, 7.64], [4.957, 4.532, 6.714], [5.914, 10.472, 8.112], [8.33, 10.412, 9.198], [1.022, 4.642, 8.603], [4.654, 8.32, 7.65], [8.162, 1.766, 11.015], [6.379, 9.208, 10.392], [7.579, 8.41, 7.941], [7.849, 2.363, 8.38], [8.162, 2.506, 12.488], [9.134, 9.117, 5.868], [9.655, 3.278, 12.377], [1.551, 3.405, 7.691], [7.082, 4.412, 9.965], [1.189, 8.236, 9.093], [6.016, 9.27, 13.056], [10.162, 4.449, 11.343], [4.291, 8.227, 11.506], [7.139, 3.821, 8.46], [3.564, 5.732, 11.755], [9.204, 5.132, 5.497], [2.644, 4.529, 11.203], [6.347, 9.361, 5.835], [3.873, 10.435, 6.237], [2.317, 4.79, 9.616], [5.306, 9.512, 11.613], [7.524, 7.031, 5.754], [6.223, 6.203, 11.78], [2.16, 1.408, 10.556], [2.306, 0.413, 6.379], [3.482, 3.168, 11.594], [7.704, 5.474, 6.092], [7.001, 9.549, 8.935], [0.225, 5.644, 5.885], [2.143, 3.384, 6.149], [7.676, 8.526, 6.315], [5.615, 3.677, 7.93], [6.231, 4.824, 5.685], [2.024, 1.841, 5.646], [4.971, 6.558, 9.665], [10.332, 1.421, 9.362], [0.423, 7.21, 5.429], [0.58, 5.734, 7.479], [1.295, 9.807, 5.714], [1.266, 4.502, 5.32], [0.193, 8.676, 6.154], [4.753, 6.688, 11.26], [7.279, 5.029, 11.445], [8.695, 1.437, 9.502], [8.887, 5.543, 11.441], [5.977, 8.045, 14.186], [7.472, 0.366, 18.014], [3.301, 1.522, 11.706], [9.232, 6.96, 19.845], [0.575, 0.857, 14.466], [7.482, 9.713, 21.619], [5.735, 8.424, 21.239], [3.95, 0.367, 17.962], [2.236, 4.44, 19.655], [6.255, 8.587, 15.718], [3.986, 2.03, 21.678], [2.149, 5.534, 16.017], [5.763, 0.53, 16.052], [9.301, 5.627, 15.946], [9.238, 3.182, 21.243], [0.484, 0.596, 20.144], [5.74, 4.432, 19.658], [0.488, 2.03, 21.672], [9.069, 0.408, 16.083], [2.736, 0.064, 15.619], [7.476, 3.08, 17.546], [9.233, 8.425, 21.237], [9.206, 9.507, 17.558], [3.979, 9.715, 21.613], [7.483, 7.273, 21.666], [4.018, 3.088, 17.825], [4.513, 7.355, 14.304], [4.122, 8.346, 17.476], [5.754, 5.877, 16.211], [7.484, 5.841, 20.139], [7.431, 1.744, 15.966], [7.539, 8.307, 17.772], [2.108, 8.032, 15.996], [5.855, 9.579, 17.495], [0.416, 3.141, 17.806], [2.316, 9.448, 17.459], [3.981, 7.275, 21.665], [3.984, 4.47, 21.611], [2.23, 4.165, 17.543], [0.329, 1.722, 16.273], [0.479, 9.716, 21.61], [3.982, 5.844, 20.139], [7.6, 6.935, 16.21], [7.566, 5.587, 17.971], [7.488, 2.028, 21.68], [3.984, 0.596, 20.151], [0.486, 4.471, 21.606], [3.831, 6.799, 16.144], [5.738, 9.683, 19.66], [2.234, 6.963, 19.841], [5.738, 3.179, 21.246], [2.237, 1.711, 19.857], [0.612, 0.367, 17.807], [5.734, 6.957, 19.849], [0.508, 8.366, 17.906], [2.231, 9.686, 19.655], [9.236, 4.436, 19.656], [2.237, 3.182, 21.241], [5.737, 1.708, 19.864], [4.058, 1.707, 16.36], [9.296, 2.988, 15.801], [9.234, 1.711, 19.859], [7.485, 0.594, 20.152], [0.453, 5.632, 18.023], [9.402, 8.194, 15.92], [5.613, 3.0, 15.836], [2.233, 8.427, 21.234], [3.908, 5.584, 17.96], [5.736, 4.308, 17.488], [0.483, 5.846, 20.133], [7.488, 4.469, 21.614], [9.228, 9.686, 19.658], [9.195, 4.249, 17.528], [0.485, 6.936, 16.483], [0.484, 7.275, 21.661], [9.35, 4.335, 14.518], [1.292, 8.419, 11.785], [7.267, 7.058, 14.164], [2.213, 2.636, 16.076], [9.764, 9.874, 14.554], [9.292, 6.63, 9.769]]}, "structure_after_r2SCAN": {"cell_angstrom": [10.5, 10.5, 27.0], "elements": "O O Si O Si O O O O O Si Si O O O O O O O Si O O Si O O O O O Si O O O O Si O Si O Si O O Si O O O Si O O O Si O Si Si Si Si Si O O O O O O O O O Si Si Si Si O Si O Si O O O Hf O O O O O O O Hf Hf O O O O O Hf Hf O O O O O O Hf Hf O O Hf O Hf O O Hf Hf O Hf Hf O O Hf O Hf O O Hf O O O O O O Hf O Hf O O Hf O O O Hf O Hf Hf O O Hf Hf O Li Li O O Li Li", "tags": "111011001000011111000100110010101011101010011011010000000011000001111111212212121112222111212211112111111221122112221222212122221122111211222112111111", "positions_angstrom": [[3.362, 1.325, 13.024], [10.309, 4.271, 9.646], [1.312, 0.713, 9.392], [2.556, 7.418, 8.79], [2.144, 0.492, 13.791], [8.213, 1.669, 13.635], [2.048, 0.667, 7.963], [3.734, 3.728, 6.029], [1.441, 9.668, 9.872], [0.396, 8.59, 7.745], [4.088, 7.032, 8.44], [5.14, 9.681, 6.91], [4.251, 5.845, 7.352], [1.703, 9.634, 13.151], [4.633, 0.651, 10.939], [7.199, 3.857, 12.458], [0.393, 7.451, 10.233], [1.179, 4.83, 11.851], [7.866, 5.01, 7.64], [4.957, 4.532, 6.714], [5.914, 10.472, 8.112], [8.33, 10.406, 9.221], [1.022, 4.642, 8.603], [4.654, 8.32, 7.65], [8.219, 1.828, 10.945], [6.409, 9.148, 10.357], [7.579, 8.41, 7.941], [7.849, 2.363, 8.38], [8.265, 2.615, 12.367], [9.134, 9.117, 5.868], [9.713, 3.412, 12.262], [1.551, 3.405, 7.691], [7.081, 4.378, 9.968], [1.189, 8.236, 9.093], [5.968, 9.646, 12.845], [10.191, 4.587, 11.243], [4.202, 8.446, 11.353], [7.139, 3.821, 8.46], [3.506, 5.893, 11.789], [9.204, 5.132, 5.497], [2.667, 4.692, 11.136], [6.347, 9.361, 5.835], [3.873, 10.435, 6.237], [2.315, 4.904, 9.562], [5.251, 9.698, 11.397], [7.524, 7.031, 5.754], [6.276, 6.282, 11.702], [2.085, 1.518, 10.549], [2.306, 0.413, 6.379], [3.581, 3.338, 11.343], [7.704, 5.474, 6.092], [7.001, 9.549, 8.935], [0.225, 5.644, 5.885], [2.143, 3.384, 6.149], [7.676, 8.526, 6.315], [5.615, 3.677, 7.93], [6.231, 4.824, 5.685], [2.024, 1.841, 5.646], [4.888, 6.631, 9.753], [10.335, 1.399, 9.275], [0.423, 7.21, 5.429], [0.58, 5.734, 7.479], [1.295, 9.807, 5.714], [1.266, 4.502, 5.32], [0.193, 8.676, 6.154], [4.737, 6.857, 11.398], [7.287, 5.079, 11.395], [8.715, 1.443, 9.448], [8.888, 5.643, 11.398], [6.157, 8.295, 13.773], [7.858, 0.708, 17.559], [3.438, 1.707, 11.444], [9.655, 7.344, 19.397], [0.9, 1.531, 13.935], [7.905, 10.096, 21.171], [6.158, 8.808, 20.791], [4.346, 0.719, 17.52], [2.66, 4.824, 19.208], [6.004, 8.598, 15.387], [4.409, 2.414, 21.23], [2.622, 5.86, 15.56], [6.129, 0.734, 15.627], [9.711, 5.858, 15.434], [9.662, 3.565, 20.796], [0.907, 0.98, 19.697], [6.163, 4.816, 19.211], [0.911, 2.414, 21.224], [9.584, 0.663, 15.698], [2.783, 0.477, 15.366], [7.903, 3.422, 17.269], [9.656, 8.808, 20.79], [9.644, 9.763, 17.116], [4.402, 10.098, 21.165], [7.906, 7.656, 21.218], [4.45, 3.429, 17.378], [4.869, 7.304, 13.6], [4.437, 8.65, 17.28], [6.221, 6.038, 15.671], [7.907, 6.225, 19.691], [7.845, 1.969, 15.798], [7.844, 8.68, 17.161], [2.621, 8.336, 15.58], [6.14, 9.858, 17.088], [0.864, 3.498, 17.368], [2.691, 9.743, 17.088], [4.404, 7.658, 21.217], [4.407, 4.853, 21.163], [2.67, 4.532, 17.087], [0.813, 2.025, 15.935], [0.903, 10.099, 21.162], [4.406, 6.227, 19.691], [8.026, 7.213, 15.731], [8.009, 5.968, 17.51], [7.911, 2.412, 21.232], [4.408, 0.98, 19.703], [0.909, 4.855, 21.159], [4.345, 7.155, 15.768], [6.161, 10.066, 19.213], [2.658, 7.346, 19.393], [6.162, 3.562, 20.798], [2.66, 2.094, 19.409], [0.995, 0.7, 17.488], [6.157, 7.34, 19.401], [0.943, 8.676, 17.434], [2.655, 10.07, 19.207], [9.659, 4.819, 19.208], [2.66, 3.566, 20.793], [6.16, 2.091, 19.416], [4.459, 2.041, 15.947], [9.661, 3.202, 15.488], [9.658, 2.094, 19.412], [7.909, 0.977, 19.704], [0.874, 5.991, 17.548], [9.784, 8.367, 15.586], [6.109, 3.204, 15.492], [2.656, 8.81, 20.787], [4.374, 5.943, 17.491], [6.179, 4.603, 17.06], [0.906, 6.229, 19.686], [7.912, 4.852, 21.166], [9.651, 10.069, 19.211], [9.621, 4.582, 17.094], [0.95, 7.236, 15.981], [0.908, 7.659, 21.213], [9.962, 4.424, 14.136], [1.68, 8.666, 11.672], [7.647, 7.677, 13.739], [2.66, 3.018, 15.652], [9.753, 11.082, 13.82], [9.181, 7.399, 10.692]]}, "run_times": ["melt and quench of 2 cells with the learned potential PET-MAD, 64 runs (150 atoms): 2,123 to 4,184 s each on 4 vCPUs (AMD EPYC, Intel Xeon).", "r²SCAN relaxation, 127 runs (150 atoms): 63 to 584 s each on 16 vCPUs (AMD EPYC, Intel Xeon).", "HSE06 single point, 4 runs (150 atoms): 293 to 664 s each on 16 vCPUs (AMD EPYC)."]}